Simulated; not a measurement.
{"formula": "Hf3IrCu2", "space_group": "P-3m1", "property": "Bader charges", "method": {"name": "r²SCAN, with Bader's analysis of the density", "program": "our DFT code", "known_error": "In our tests on over 100 crystals, our DFT code's and VASP's mean charges of an element differed by 0.01 e in the median, and by about 0.3 e at most, in perchlorates, where our DFT code's match a calculation with all the electrons."}, "notes": ["Sites are numbered by element in the order of the structure's list, and are given only where an element's atoms differ by 0.05 e or more.", "A Bader charge is not an oxidation state: in a salt it's usually smaller, and in an alloy it also counts how the atoms share the space.", "Our own script averages the atoms' charges, and gives any maximum of the density on a bond between two like atoms of a non-metal or metalloid to those atoms.", "Electrons between the atoms, as in an electride, count as an atom's unless the density has a maximum there.", "The values leave out spin–orbit coupling."], "structure": {"cell": {"a": 4.566, "c": 5.638}, "sites": [["Hf", "1a", 0, 0, 0], ["Hf", "2d", "1/3", "2/3", 0.3345], ["Ir", "1b", 0, 0, 0.5], ["Cu", "2d", "1/3", "2/3", 0.8513]], "relaxed_in": "r²SCAN", "starting_structure": "a calculated one from the Alexandria database"}, "values": {"mean_charges_e": {"Hf": 1.51, "Ir": -2.53, "Cu": -1.0}, "charges_of_unlike_sites_e": {"Hf1": 1.46, "Hf2": 1.53}, "mean_basin_volumes_Å3": {"Hf": 14.1, "Ir": 26.2, "Cu": 16.7}}, "ground_state": {"method": "r²SCAN", "program": "our DFT code", "energy_above_hull_meV_per_atom": 29, "magnetic_order": "none"}, "run_times": {"this_property": ["Our DFT code, r²SCAN single point with Bader charges (6 atoms, 972 k-points): 25 s on 4 vCPUs (AMD EPYC)."]}}